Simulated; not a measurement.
{"formula": "Hf3C2S", "space_group": "P6_3/mmc", "property": "plasma frequency and Fermi velocity", "method": {"name": "r²SCAN", "program": "The DFT code and BoltzTraP2 26.3.1", "known_error": "In our tests on 28 metals, its plasma frequencies missed the measured ones by 13% in the median and were mostly too high, most of all in the magnets Fe and FeSn, at 1.7 and 2.6 times the measured."}, "notes": ["BoltzTraP2 interpolated the bands from 300 irreducible k-points. The sums over the Fermi surface are at 300 K, without spin–orbit coupling. The plasma frequency is Drude's, unscreened. All electrons are taken to have one mean free path λ, which isn't calculated. Correlations that make electrons heavier are left out."], "structure": {"cell": {"a": 3.359, "c": 17.311}, "sites": [["Hf", "2a", 0, 0, 0], ["Hf", "4f", "1/3", "2/3", 0.1438], ["C", "4f", "1/3", "2/3", 0.5792], ["S", "2b", 0, 0, 0.25]], "relaxed_in": "r²SCAN", "starting_structure": "a calculated one from the Open Quantum Materials Database"}, "values": {"plasma_frequency_eV": 3.26, "rms_fermi_velocity_1e5_m_per_s": 6.01, "resistivity_times_mean_free_path_1e-16_ohm_m2": 30.1, "lowest_plasma_frequency_eV": 2.8, "highest_plasma_frequency_eV": 3.46, "resistivity_times_mean_free_path_along_best_axis_1e-16_ohm_m2": 26.0, "resistivity_times_mean_free_path_along_worst_axis_1e-16_ohm_m2": 43.4}, "ground_state": {"method": "r²SCAN", "program": "dft", "energy_above_hull_meV_per_atom": 0, "magnetic_order": "none"}, "notes_on_the_results": {"notes": ["The plasma frequency is 3.46 eV in the ab plane and 2.80 along c, with a root mean square of 3.26. On their own k-mesh, these sums have 0.16 states per eV and atom at the Fermi level.", "The resistivity times λ is 26.0 × 10⁻¹⁶ Ω m² in the ab plane and 43.4 along c, with a harmonic mean of 30.1."]}, "run_times": {"this_property": ["r²SCAN single point with band energies (12 atoms, 432 k-points, bands at 48 k-points): 20 s on 4 vCPUs (AMD EPYC).", "r²SCAN single point with band energies, 4 runs (12 atoms, 432 k-points): from 8 s (bands at 126 k-points) to 21 s (bands at 320 k-points) on 16 vCPUs (AMD EPYC), summing to 63 s.", "BoltzTraP2, band interpolation and Boltzmann transport, 3 runs (12 atoms, 5 bands): from 8 s (48 irreducible k-points) to 10 s (126 irreducible k-points) on 4 vCPUs (AMD EPYC), summing to 27 s.", "Together these used 20 vCPU-minutes."]}}